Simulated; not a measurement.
{"formula": "Sr4CeTh3P8", "space_group": "R-3m", "property": "orbital make-up of the electronic states", "method": {"name": "r²SCAN+rVV10, with Löwdin's projections of the states", "program": "our DFT code", "known_error": "In our tests on 61 crystals, our DFT code and VASP agreed within 0.05 eV on a centre and 1 point on a share nine times in ten, but another choice of orbitals often changes a share by 10 to 60% of itself, and typically moves a centre by 0.1 eV, or by 0.3 for an early metal's d and 0.7 for a metal's p."}, "notes": ["Our DFT code projects the states on free atoms' orbitals, made orthogonal by Löwdin's method, and our own script averages over energy, so counts and shares are approximate.", "A shell's centre is the mean energy of the middle 80% of its filled states, over all its element's atoms, and its marks are the means around their 10% and 90% points. Its count includes its share of the bonds, so a formally empty shell has one too.", "The shares of the highest filled and the lowest empty state are means over any states that are degenerate with them. Those within 0.3 eV can differ, since a flatter band nearby can outweigh that state.", "In reality the 5f states of Th are much changed by spin–orbit coupling and by correlation, which are left out, so their figures are only a rough guide.", "The rest of the states lies in shells that aren't named, such as most elements' outer s, or in no orbital, as between the atoms. Most metals' empty p shells aren't projected on, so their neighbours' counts and shares take in part of that weight.", "The empty d shell of Sr is projected on for the shares, and not for the counts.", "The d shells of Sr, Ce and Th are wide enough to take in part of the neighbours' states, so their weight in the filled states can be too high.", "The f shell of Th is empty in the free atom, so its count is mixed in from other states, and its weight in the filled states depends much on the projection.", "These states are calculated without spin–orbit coupling, which would split Ce 4f, Th 5f and Th 6d.", "The remaining notes are on the crystal's structure and ground state.", "r²SCAN leaves the 4f electron of trivalent Ce at the Fermi level, which can make an insulator a metal. A partly filled 4f shell has several states in r²SCAN, and a calculation can end in one that is up to 0.1 eV per atom above the lowest."], "caution": "The crystal's structure or ground state is in some doubt; see the notes after the results.", "structure": {"cell": {"a": 8.484, "c": 20.965}, "sites": [["Sr", "3a", 0, 0, 0], ["Sr", "9e", 0.5, 0, 0], ["Ce", "3b", 0, 0, 0.5], ["Th", "9d", 0.5, 0, 0.5], ["P", "6c", 0, 0, 0.242], ["P", "18h", 0.165, 0.835, 0.5743]], "relaxed_in": "r²SCAN+rVV10", "starting_structure": "a calculated one from the Alexandria database"}, "values": {"filled_shells": {"Ce 5d": {"electrons_per_atom": 2.2, "centre_eV": null, "lower_mark_eV": null, "upper_mark_eV": -0.8}, "Ce 4f": {"electrons_per_atom": 1.0, "centre_eV": -0.55, "lower_mark_eV": -1.5, "upper_mark_eV": -0.2}, "Th 6d": {"electrons_per_atom": 2.5, "centre_eV": null, "lower_mark_eV": null, "upper_mark_eV": -0.9}, "Th 5f": {"electrons_per_atom": 0.5, "centre_eV": -0.82, "lower_mark_eV": -4.1, "upper_mark_eV": -0.3}, "P 3p": {"electrons_per_atom": 4.2, "centre_eV": -1.26, "lower_mark_eV": -2.5, "upper_mark_eV": -0.4}}, "shares_within_0.3_eV_of_the_valence_band_top_percent": {"P 3p": 68, "Th 5f": 11, "Ce 4f": 8, "Sr 4d": 7, "Th 6d": 2, "Ce 5d": 1, "the rest": 2}, "shares_within_0.3_eV_of_the_conduction_band_bottom_percent": {"Ce 4f": 88, "Th 6d": 4, "Sr 4d": 3, "P 3p": 2, "Th 5f": 1, "Ce 5d": 1, "the rest": 1}, "shares_of_the_highest_filled_state_percent": {"P 3p": 67, "Th 5f": 17, "Ce 4f": 15, "the rest": 2}, "shares_of_the_lowest_empty_state_percent": {"Ce 4f": 81, "Th 6d": 8, "Sr 4d": 8, "Ce 5d": 1, "P 3p": 1, "Th 5f": 1, "the rest": 1}}, "ground_state": {"method": "r²SCAN+rVV10", "program": "our DFT code", "energy_above_hull_meV_per_atom": 1, "magnetic_order": "none"}, "notes_on_the_results": {"notes": ["Part of Ce 5d lies far down, among the s bands, which pull its lower mark down to −8.7 eV, and can pull its centre too, which comes out at −2.31 eV, so neither is given as a value.", "Part of Th 6d lies far down, among the s bands, which pull its lower mark down to −8.7 eV, and can pull its centre too, which comes out at −2.50 eV, so neither is given as a value.", "Energies are from the valence-band top, and states are counted down to −12 eV, or −17 for Ce 5d, Th 6d and P 3p. A shell may have gaps between its marks, so its centre is a mean and needn't be a level. Weight in a distant band can pull a mark far out, and the centre too.", "The remaining notes are on the crystal's structure and ground state.", "At its size, the gap in r²SCAN+rVV10 is typically 20 to 40% too narrow, by our tests, and can be under half the real one.", "Its Ce comes out tetravalent, with no moment, which is doubtful in a compound without N, O, F or Cl: in our tests Ce was trivalent in all 30 such compounds that had a gap and a measured structure, though most of their formulas ask for that. So the real crystal, if it exists, may have moments on Ce, and then a narrower gap or none, whatever the method's usual error."]}, "run_times": {"this_property": ["Our DFT code, r²SCAN+rVV10 single point with density of states, 2 runs (16 atoms, 5×5×5 k-mesh, 8×8×8 k-mesh for the density of states): 23 to 45 s each on 16 vCPUs.", "Of these, the runs added for the analysis of the shells (methods run: r²SCAN+rVV10) used 12 vCPU-minutes.", "Of these, the runs added for the analysis of the band edges (methods run: r²SCAN+rVV10) used 6.1 vCPU-minutes.", "A calculation may also rest on runs that weren't added for it."]}}